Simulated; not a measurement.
{"formula": "Zr3Co4As4", "space_group": "Pm", "property": "band gap", "method": {"name": "HSE06, without phonons or spin–orbit coupling", "program": "dft", "known_error": "In our tests HSE06 closed several narrow gaps, of up to 0.3 eV, and an optical one of 0.75 eV. A zero can also be false where the real crystal has a lower symmetry."}, "notes": ["The run keeps the crystal's symmetry, so it could miss a gap that needs orbitals or charges to order.", "The remaining notes are on the crystal's structure and ground state.", "r²SCAN puts the magnetic metals Cr, Fe and Co too low in energy beside many of their compounds, so one that has been made can seem unstable, most of all where that element is among its competing phases.", "r²SCAN can give a metal moments that are too large, or that the real one lacks, and can choose the wrong order."], "structure": {"cell": {"a": 6.429, "b": 3.874, "c": 7.098, "beta": 92.17}, "sites": [["Zr", "1a", 0, 0, 0], ["Zr", "1a", 0.4914, 0, 0.856], ["Zr", "1b", 0.5255, 0.5, 0.4725], ["Co", "1a", 0.3945, 0, 0.225], ["Co", "1a", 0.8762, 0, 0.6235], ["Co", "1b", 0.1597, 0.5, 0.7166], ["Co", "1b", 0.6642, 0.5, 0.1112], ["As", "1a", 0.2271, 0, 0.5306], ["As", "1a", 0.7625, 0, 0.2993], ["As", "1b", 0.2885, 0.5, 0.0688], ["As", "1b", 0.7859, 0.5, 0.7899]], "relaxed_in": "r²SCAN", "starting_structure": "a calculated one from the Open Quantum Materials Database"}, "values": {"band_gap_eV": 0.0}, "ground_state": {"method": "r²SCAN", "program": "dft", "energy_above_hull_meV_per_atom": 78, "band_gap_eV": 0.0, "magnetic_order": "antiferromagnetic"}, "run_times": {"this_property": ["HSE06 single point with band energies (22 atoms, 70 k-points, bands at 14 k-points, spin-polarised): 3.9 min on 32 vCPUs (Intel Xeon).", "HSE06 single point (22 atoms, 70 k-points, spin-polarised): 1.9 min on 32 vCPUs (Intel Xeon).", "Together these used 3.1 vCPU-hours."]}}